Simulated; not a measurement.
{"formula": "AgNiPdO4", "space_group": "Imma", "property": "Bader charges", "method": {"name": "r²SCAN+U (U = 2.4 eV on Ni), with Bader's analysis of the density", "program": "our DFT code", "known_error": "In our tests on over 100 crystals, our DFT code's and VASP's mean charges of an element differed by 0.01 e in the median, and by about 0.3 e at most, in perchlorates, where our DFT code's match a calculation with all the electrons."}, "notes": ["A Bader charge is not an oxidation state: in a salt it's usually smaller, and in an alloy it also counts how the atoms share the space.", "Our own script averages the atoms' charges, and gives any maximum of the density on a bond between two like atoms of a non-metal or metalloid to those atoms.", "Electrons between the atoms, as in an electride, count as an atom's unless the density has a maximum there.", "The remaining notes are on the crystal's structure and ground state.", "r²SCAN+U can choose the wrong magnetic order, or give one to a crystal that really has none."], "caution": "The crystal's structure or ground state is in some doubt; see the notes after the results.", "structure": {"cell": {"a": 5.882, "b": 6.222, "c": 8.915}, "sites": [["Ag", "4e", 0, 0.25, 0.6503], ["Ni", "4c", 0.25, 0.25, 0.25], ["Pd", "4a", 0, 0, 0], ["O", "8h", 0, 0.0466, 0.2238], ["O", "8i", 0.2193, 0.25, 0.0127]], "relaxed_in": "r²SCAN+U (U = 2.4 eV on Ni)", "starting_structure": "a calculated one from the Alexandria database"}, "values": {"mean_charges_e": {"Ag": 0.83, "Ni": 1.4, "Pd": 1.45, "O": -0.92}, "mean_basin_volumes_Å3": {"Ag": 18.0, "Ni": 8.4, "Pd": 11.4, "O": 10.9}}, "ground_state": {"method": "r²SCAN+U", "program": "our DFT code", "energy_above_hull_meV_per_atom": 34, "magnetic_order": "ferromagnetic"}, "notes_on_the_results": {"notes": ["The remaining notes are on the crystal's structure and ground state.", "The crystal comes out as a metal with its U, which suits insulators: a U favours moments, and an order of charges or orbitals that would open a gap can be missed."]}, "run_times": {"this_property": ["Our DFT code, r²SCAN+U single point with Bader charges (14 atoms, 576 k-points, spin-polarised): 46 s on 16 vCPUs (AMD EPYC)."]}}